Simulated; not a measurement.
{"fragment": "SiCl2I2", "formula": "SiCl2I2", "face": "CoSi(100)", "about": "Part of a network of reactions for the thermal atomic layer deposition of CoSi on itself. The slab was cut from the crystal at rev-vdW-DF2's lattice (a = 4.419 Å), and is 7.5 Å thick, with its lowest 50% of atoms held and Co and Si outermost. In rev-vdW-DF2 it had the lowest surface energy, by only 1 to 3%, of 29 endings of 6 low-index faces that aren't polar, each in its smallest cell, at chemical potentials midway between those of the film's equilibria with its two neighbouring solids. In rev-vdW-DF2's tests of this slab with Cl, CO and an adatom, a finer k-mesh than the energies' moved an energy of adsorption by up to 0.008 eV (0.5%), a wider cell (where the site was the same) by 0.005 eV (0.3%), and more held layers by 0.01 eV (0.7%), where the percentages are of those energies' mean size. The clean slab has no moment in rev-vdW-DF2, but r²SCAN+rVV10 has a magnetic state that is 20 meV an atom lower, which isn't used.", "method": "Plane-wave PAW DFT. rev-vdW-DF2 made the structures and vibrations, from starts that learned potentials proposed, and r²SCAN+rVV10, optB88-vdW and RPBE are single points on those structures. optB88-vdW is close kin to rev-vdW-DF2, so their agreement shows little, and RPBE has no dispersion, so it binds large fragments too weakly. A star marks what is adsorbed. Each fragment is alone in its cell on a clean face, where a film that grows is crowded and rough. Energies are electronic, with no zero-point energy unless they say so. The slab is Co48Si48, with its lowest 48 atoms held, in a cell of 1.17 nm² by 25 Å, with a dipole correction. Its k-mesh is 2×2 shifted for structures and 3×3 for energies, which are extrapolated from a Gaussian smearing of 0.2 eV. Each energy had a search for lower electronic states. rev-vdW-DF2's also tested for a magnet, and the other methods have spin only where it found one. Free molecules and solids were relaxed in rev-vdW-DF2 too, in cells and meshes of their own, and each method has one cutoff for them and the slab. Atoms count as bonded within 1.22 times the sum of their covalent radii plus 0.1 Å, and hollows of different stacking aren't told apart. Wavenumbers are with the slab held still, so by the reduced mass the stretch of a bond to one of its atoms is too low, by up to about half where that atom is much the lighter.", "search": "The learned potential PET-MAD relaxed 112 starts, which were made by bringing the free molecule down onto the face, so a form that lies behind a barrier isn't among them. It then tried 96 changes to the lowest. Another learned potential relaxed 144 more starts. DFT relaxed 5 of the proposed structures.", "known_errors": ["Against 9 binding energies of H, O and small molecules on Ru, Rh and Ir, derived from measurements, the mean absolute error was 0.33 eV (29% of the mean size) in rev-vdW-DF2, 0.49 (43%) in r²SCAN+rVV10, 0.33 (29%) in optB88-vdW and 0.29 (25%) in RPBE. In rev-vdW-DF2, all of them were too strong. RPBE's error is mostly that of NH₃ and two alkanes, which it binds too weakly or not at all. In rev-vdW-DF2, 7 differences between them of over 0.2 eV (0.61 on average) were 25% off, and 100% had the right sign. So rev-vdW-DF2 missed our pass mark (0.2 eV and 25%, with differences under 50% off and 85% right in sign). Trends between faces are barely tested. No measured case had a halogen, a precursor or a large ligand, or was on Mo or a compound.", "A random 75 early fragments were searched again, about three times as hard and from another seed. In rev-vdW-DF2 that found a state over 0.1 eV lower (3% of a mean formation energy) in 6 of them, by at most 0.8 eV. The larger ones among them had had about 50 to 65 starts on PET-MAD, where later ones have 112."], "adsorption_energy_eV": {"reaction": "SiCl2I2(g) → SiCl2I2*", "rev-vdW-DF2": -1.45, "r²SCAN+rVV10": -1.59, "optB88-vdW": -1.49, "RPBE": -0.2, "range": "1.39 eV, 118% of their mean size (0.14 eV without RPBE)", "signs": "agree"}, "formation_energy_eV": {"reaction": "2 HCl(g) + SiH4(g) + 2 HI(g) → SiCl2I2* + 4 H2(g)", "rev-vdW-DF2": -4.32, "r²SCAN+rVV10": -4.58, "optB88-vdW": -4.44, "RPBE": -2.7, "range": "1.88 eV, 47% of their mean size (0.26 eV without RPBE)", "signs": "agree"}, "desorption": {"about": "Whole, by detailed balance with an ideal gas, assuming that every collision sticks with no barrier, on 15 sites a nm². It may react sooner. The adsorbate's atoms vibrate harmonically on a rigid slab, with imaginary modes and those under 50 cm⁻¹ raised to that, which understates the entropy of what is loosely bound.", "°C": [200, 300, 400], "rev-vdW-DF2_zero_point_change_on_adsorbing_eV": 0.01, "free_energy_of_adsorption_at_10_Pa_eV": {"rev-vdW-DF2": [-0.1, 0.17, 0.43], "r²SCAN+rVV10": [-0.24, 0.03, 0.29], "optB88-vdW": [-0.13, 0.13, 0.4]}, "log10_rate_constant_per_s": {"rev-vdW-DF2": [2.6, 5.1, 6.8], "r²SCAN+rVV10": [1.1, 3.8, 5.7], "optB88-vdW": [2.2, 4.8, 6.5], "range": [1.5, 1.3, 1.1]}, "unbound_at_this_structure_or_too_weakly_bound_for_a_rate_in": ["RPBE"]}, "in_rev-vdW-DF2": {"bonded": "I to 1 Co (×2)", "bonds_to_the_slab_Å": {"I4–Co(s)": [2.57], "I5–Co(s)": [2.58]}, "own_bonds_Å": {"Cl1–Si2": 2.06, "Si2–Cl3": 2.05, "Si2–I4": 2.52, "Si2–I5": 2.52}, "bader_charge_e": 0.08, "bader_charges_e": {"Cl1": -0.71, "Si2": 2.01, "Cl3": -0.72, "I4": -0.24, "I5": -0.25}, "work_function_eV": {"clean": 4.79, "with_it": 4.29}, "d_band_centre_of_the_bonded_atoms_when_clean_eV": -1.05, "largest_move_of_a_slab_atom_Å": 0.12, "wavenumbers_cm-1": "24 26 31 39 66 71 86 108 121 123 139 212 354 496 563", "poses_and_their_eV_above_it_on_the_structures_mesh": [["I to 1 Co (×2)", 0.0], ["I to 1 Co (×2)", 0.03], ["Cl to 1 Co; I to 1 Co", 0.29]], "structure_Å": "Cl1 0.00 0.00 5.56; Si2 -0.25 -0.26 3.54; Cl3 -1.65 -1.71 3.15; I4 -1.10 1.91 2.58; I5 1.94 -1.04 2.58; Co(s) -1.45 1.69 0.04; Co(s) 1.65 -1.41 0.04"}, "run_times": ["a search for a fragment's poses with the learned potential PET-MAD (101 atoms): 799 s on 16 vCPUs (Intel Xeon).", "relaxations with a learned potential, and not DFT (101 atoms): 18 s on one shared H100.", "rev-vdW-DF2 relaxation of a slab, 7 runs (96 to 101 atoms): 26 to 250 s each on 16 vCPUs (AMD EPYC, Intel Xeon).", "rev-vdW-DF2 single point on a slab, with a search for lower electronic states, 3 runs (96 to 101 atoms): 18 to 1,070 s each on 16 vCPUs (AMD EPYC, Intel Xeon).", "r²SCAN+rVV10 single point on a slab, with a search for lower electronic states, 2 runs (96 to 101 atoms): 173 to 622 s each on 16 vCPUs (AMD EPYC, Intel Xeon).", "optB88-vdW single point on a slab, with a search for lower electronic states, 2 runs (96 to 101 atoms): 42 to 57 s each on 16 vCPUs (AMD EPYC).", "RPBE single point on a slab, with a search for lower electronic states, 2 runs (96 to 101 atoms): 36 to 95 s each on 16 vCPUs (AMD EPYC, Intel Xeon).", "rev-vdW-DF2 force constants of an adsorbate by finite differences in the DFT code (101 atoms): 626 s on 16 vCPUs (AMD EPYC)."]}